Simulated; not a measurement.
{"formula": "Y2CoIr3P4", "space_group": "P-4m2", "property": "Mössbauer parameters", "of": {"nucleus": "193Ir"}, "method": {"name": "r²SCAN", "program": "dft", "known_error": "These runs use the DFT code's usual PAW data, as the ground state did."}, "notes": ["The hyperfine field rests on the calculated magnetic order, leaves out its orbital and dipolar parts, which can be as large, and isn't given as a value. It has hardly been tested at this nucleus, and may be several times off.", "Spin–orbit coupling is left out, which can move the gradients at and beside Ir. In our tests it moved some heavy elements' by next to nothing, and Bi's in Bi₂Se₃ by over half.", "The gradients are those of the magnetic state, whose order, uneven filling of the orbitals or slight distortion can give a site a gradient or an asymmetry that the structure's symmetry forbids.", "The remaining notes are on the crystal's structure and ground state.", "r²SCAN puts the magnetic metals Cr, Fe and Co too low in energy beside many of their compounds, so one that has been made can seem unstable, most of all where that element is among its competing phases.", "r²SCAN can give a metal moments that are too large, or that the real one lacks, and can choose the wrong order."], "caution": "Some of these results are doubtful; see the notes after them.", "values": {"sites": {"Ir1": {"isomer_shift_mm_per_s": -0.34, "quadrupole_splitting_mm_per_s": -1.48, "Vzz_1e21_V_per_m2": -9.62, "asymmetry": 0, "Vzz_axis": "along c", "contact_hyperfine_field_T": null}, "Ir2": {"isomer_shift_mm_per_s": 0.85, "quadrupole_splitting_mm_per_s": -0.64, "Vzz_1e21_V_per_m2": -4.15, "asymmetry": 0.15, "Vzz_axis": "along c (towards a neighbouring P)", "contact_hyperfine_field_T": null}}, "mean_isomer_shift_mm_per_s": 0.46}, "structure": {"cell": {"a": 4.119, "c": 9.311}, "sites": [["Y", "2g", 0, 0.5, 0.2554], ["Co", "1a", 0, 0, 0], ["Ir", "1b", 0.5, 0.5, 0], ["Ir", "2g", 0, 0.5, 0.6156], ["P", "1c", 0.5, 0.5, 0.5], ["P", "1d", 0, 0, 0.5], ["P", "2g", 0, 0.5, 0.87]], "relaxed_in": "r²SCAN", "starting_structure": "a calculated one from the Alexandria database"}, "ground_state": {"method": "r²SCAN", "program": "dft", "energy_above_hull_meV_per_atom": 75, "magnetic_order": "antiferromagnetic"}, "notes_on_the_results": {"notes": ["The parameters are for atoms at rest. Velocities are for the γ ray of 73 keV. The splitting has the sign of eQVzz, for the ground level's tabulated quadrupole moment Q of +751 mb (Stone, IAEA, INDC(NDS)-0833, 2021). A site's number counts its element's sites in the structure's order.", "At Ir1 the calculation gives a contact hyperfine field of zero.", "At Ir2, a coarser mesh of k-points changes the quadrupole splitting by 0.07 mm/s.", "At Ir2 the calculation gives a contact hyperfine field of zero.", "By Löwdin's projections in the DFT code, Ir1's d orbitals hold 8.13 electrons, and dxy + dx²−y² − (dxz + dyz)/2 − dz² is −0.18, with z along the axis of Vzz; Ir2's d orbitals hold 8.06 electrons, and dxy + dx²−y² − (dxz + dyz)/2 − dz² is −0.13, with z along the axis of Vzz. These counts move charge from anions to cations, so they compare only between sites with like neighbours, and to about 0.03 electron. A positive imbalance makes Vzz more positive, but uneven p orbitals, which aren't counted, often outweigh it.", "The isomer shift is against Ir metal, from the density at the nucleus by a straight line that is fitted to the measured shifts of 7 sites. So few sites make the known error itself unsure, and five of them are complex ions, which we calculated in salts of our own choice."]}, "run_times": {"this_property": ["r²SCAN single point with electric field gradients (20 atoms, 800 k-points, spin-polarised): 2.3 min on 16 vCPUs (Intel Xeon).", "r²SCAN single point with electric field gradients on a coarser k-mesh as a check (20 atoms, 288 k-points, spin-polarised): 4.6 min on 4 vCPUs (Intel Xeon).", "r²SCAN single point (20 atoms, 288 k-points, spin-polarised): 72 s on 16 vCPUs (AMD EPYC).", "Together these used 74 vCPU-minutes."]}}